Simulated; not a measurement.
{"subject": "Diffusion of one Fe adatom at a close-packed step of Rh(100)", "series": ["Adatoms at a close-packed step of Rh(100), in which the adatom changes", "Fe adatoms at a close-packed step of metals' fcc (100) faces, in which the substrate's metal changes"], "substrate": "The cell has Rh₈₀ and one adatom, in 10.69 × 12.25 Å at 84°, and is 23.4 Å high. It was cut from the fcc crystal (a = 3.780 Å in PBEsol), with close-packed rows along x, and its lowest 40 atoms are held. The slab is the vicinal (9 1 1) face, whose straight steps have no kinks and lie only four or five rows apart. The clean slab was relaxed in each semilocal method, also from one random shake, which found nothing lower by over 0.02 eV. No other reconstruction was tried, whatever the real face does.", "method": {"PBEsol": "Plane-wave PAW in the DFT code, with a cutoff of 420 eV (the middle of a smooth one), 3 × 3 k-points centred on Γ, Gaussian smearing of 0.15 eV extrapolated to zero, and a dipole correction. Spin is collinear, with a free moment. Each site and saddle is converged to 0.03 eV/Å on DFT's own forces, and each saddle's DFT curvature along its path is negative or nearly zero, unless a doubt says otherwise. Forces had an SCF tolerance of 1e-6 eV an atom, which is looser than the default. Each energy had the default, and the program's search for lower electronic states. In a magnetic slab that search keeps the order of the slab's moments.", "r²SCAN+rVV10": "Converged in the same way at its own lattice constant (+0.2%), with a cutoff of 510 eV. Its points began at PBEsol's, and it had no search of its own for other sites or paths.", "RPBE": "Converged in the same way at its own lattice constant (+1.9%), with a cutoff of 420 eV. Its points began at PBEsol's, and it had no search of its own for other sites or paths.", "search": "The learned potential PET-OMat-S v1.0.0, corrected to this case's 33 PBEsol points, proposed the structures. From 23 unlike places it found 4 sites and traced 6 paths between sites, and 1 exchange with one surface atom, of which DFT followed the lowest if it came within about 0.6 eV of the hops. Every energy here is DFT's, but which sites a saddle joins, and the stability of each point in other directions, rest on that corrected potential.", "left_out": "The energies have no zero-point or thermal part, and no spin–orbit coupling. The cell is neutral, and the surface has no defects but those named."}, "known_errors": ["Against 5 measured barriers along steps, r²SCAN+rVV10's median error is 35% (0.27 eV), and against 10 measured Ehrlich–Schwoebel barriers it is 0.15 eV (120% of their mean size), with 0.68 eV the worst. PBEsol's are 39% and 136%, and RPBE's 30% and 98%. Always guessing the median measured value would err by 18% and 0.05 eV (44%), so both miss our marks. It was noticed afterwards that one measured descent probably counts from a trap at the step's brink. Counted so, r²SCAN+rVV10's median error falls to 0.10 eV (85%), which still misses. Real steps have kinks, at which descent can be easier. On flat faces, mostly of metals, r²SCAN+rVV10's barriers have a median error of 26% against 87 measurements, which misses our mark of 20%.", "Against 26 measured adsorption energies of metal atoms, nearly all on metals, r²SCAN+rVV10's median error is 26% (0.53 eV; always guessing the measured median gives 15%), and it binds too strongly in 21. That misses our mark of 10%.", "A harder search from other starts, begun on another potential, was made for 7 random cases of this sort (1 slower one had not ended, and may do worse). It changed none of 27 barriers by over 0.03 eV, and 1 more had a value in only one of the searches. Rearranged structures are only met by chance, and it met one over 0.1 eV below the usual search's lowest in none of those cases.", "In 4 random cases at steps, one more layer with a finer k-mesh and more vacuum changed barriers by a mean of 0.02 eV (4% of their mean size) and at most 0.05 eV, and adsorption energies by a mean of 0.01 eV (1% or less of their mean size) and at most 0.01 eV. It changed one case's Ehrlich–Schwoebel barriers by more, from +0.09 to -0.06 eV by a hop, and from -0.07 to -0.16 by exchange. Wider terraces weren't tried. "], "meanings": "An adsorption energy is from the clean slab and the free atom, and is negative where the atom binds. The terrace's hop runs along the step, between the first and second rows behind the edge's own. A barrier for descending counts from the lowest site at the brink, or from the terrace's if the brink has none. An Ehrlich–Schwoebel barrier is the descent's saddle less that of the terrace's hop. In an exchange the adatom takes the place of an atom of the edge, and pushes it out to the step's foot. Exchange on the terrace and along the foot isn't covered, though on some (100) faces it is the terrace's easier move.", "doubts": ["Some of these results are doubtful; see the notes after them."], "energies_eV": {"barrier for hopping on the terrace": {"PBEsol": 0.938, "r²SCAN+rVV10": 0.958, "RPBE": 0.825}, "barrier for hopping along the step's foot": {"PBEsol": 0.73, "r²SCAN+rVV10": 0.666, "RPBE": 0.622}, "barrier for descending by a hop": {"PBEsol": 1.307, "r²SCAN+rVV10": 1.344, "RPBE": 1.111}, "Ehrlich–Schwoebel barrier, by a hop": {"PBEsol": 0.5, "r²SCAN+rVV10": 0.534, "RPBE": 0.407}, "barrier for descending by exchange": {"PBEsol": 1.072, "r²SCAN+rVV10": 1.071, "RPBE": 0.929}, "Ehrlich–Schwoebel barrier, by exchange": {"PBEsol": 0.266, "r²SCAN+rVV10": 0.26, "RPBE": 0.224}, "energy at the step's foot, from the terrace": {"PBEsol": -0.372, "r²SCAN+rVV10": -0.322, "RPBE": -0.286}, "adsorption energy at the step's foot": {"PBEsol": -5.752, "r²SCAN+rVV10": -5.311, "RPBE": -4.465}}, "agreement_between_methods": ["The barrier for hopping along the step's foot spans 0.108 eV among these 3 methods, or 16% of their mean size.", "The adsorption energy at the step's foot spans 1.287 eV among these 3 methods, or 25% of their mean size.", "Of descent by a hop and descent by exchange, descent by exchange is lower in PBEsol, r²SCAN+rVV10 and RPBE.", "They agree on the sign of each energy that more than one of them gives."], "rates_per_second": {"about": "At 25, 100, 250 and 400 °C, for crossing one copy of that saddle from the site that its barrier counts from, by transition-state theory with no tunnelling or recrossing. Every method takes PBEsol's prefactors, which treat the adatom alone, on a held slab, as a quantum harmonic oscillator. The prefactors haven't been checked against measurements, and an error of 0.1 eV in a barrier changes a rate 49-fold at 25 °C and 5.6-fold at 400 °C.", "hopping on the terrace": {"prefactor": "3.8e12, 3.8e12, 3.7e12, 3.7e12 (from vibrations of 4.6, 4.7 and 6.3 THz at the site, and 5.2 and 7.1 THz across the saddle)", "PBEsol": "5.2e-4, 8.0e-1, 3.4e3, 3.6e5", "r²SCAN+rVV10": "2.4e-4, 4.3e-1, 2.2e3, 2.5e5", "RPBE": "4.3e-2, 2.7e1, 4.2e4, 2.5e6", "fastest_over_slowest": "1.8e2, 63, 19, 9.9"}, "hopping along the step's foot": {"prefactor": "6.6e12, 6.6e12, 6.5e12, 6.5e12 (from vibrations of 4.5, 4.6 and 6.4 THz at the site, and 2.9 and 7.1 THz across the saddle)", "PBEsol": "3.0e0, 9.1e2, 6.1e5, 2.2e7", "r²SCAN+rVV10": "3.7e1, 6.7e3, 2.5e6, 6.7e7", "RPBE": "2.0e2, 2.6e4, 6.6e6, 1.4e8", "fastest_over_slowest": "67, 29, 11, 6.4"}, "descending by a hop": {"prefactor": "3.8e12, 3.8e12, 3.8e12, 3.8e12 (from vibrations of 4.4, 4.5 and 6.4 THz at the site, and 4.8 and 7.0 THz across the saddle)", "PBEsol": "3.1e-10, 8.4e-6, 9.7e-1, 6.2e2", "r²SCAN+rVV10": "7.3e-11, 2.7e-6, 4.3e-1, 3.3e2", "RPBE": "6.3e-7, 3.7e-3, 7.5e1, 1.8e4", "fastest_over_slowest": "8.7e3, 1.4e3, 1.8e2, 56"}, "descending by exchange": {"prefactor": "3.8e12, 3.8e12, 3.7e12, 3.7e12 (assumed to be that for hopping on the terrace, so these rates may be tenfold off or more)", "PBEsol": "2.9e-6, 1.2e-2, 1.8e2, 3.5e4", "r²SCAN+rVV10": "3.0e-6, 1.3e-2, 1.8e2, 3.6e4", "RPBE": "7.4e-4, 1.1e0, 4.2e3, 4.1e5", "fastest_over_slowest": "2.6e2, 85, 24, 12"}}, "sites_and_saddles_in_PBEsol": {"terrace site": {"nearest_neighbours_A": "3 Rh at 2.41, 1 Rh at 2.42", "distance_beyond_the_edge's_row_A": -3.94, "height_over_the_edge's_row_A": 1.57, "most_displaced_atom_of_the_slab": "Rh, by 0.06 Å", "adatom's_Bader_charge_e": 0.48, "adatom's_Hirshfeld_moment_muB": 3.28, "cell's_moment_muB": 3.88, "change_in_the_work_function_eV": -0.26, "atoms_around_the_adatom_A": "Fe 0.00 0.00 0.00; Rh -1.36 1.55 -1.25; Rh 1.36 1.55 -1.25; Rh 1.36 -1.14 -1.65; Rh -1.36 -1.14 -1.64; Rh 0.00 0.46 -3.27"}, "saddle on the terrace": {"energy_over_the_terrace_site_eV": 0.938, "nearest_neighbours_A": "2 Rh at 2.26", "distance_beyond_the_edge's_row_A": -3.95, "height_over_the_edge's_row_A": 1.81, "most_displaced_atom_of_the_slab": "Rh, by 0.11 Å", "adatom's_Bader_charge_e": 0.46, "adatom's_Hirshfeld_moment_muB": 3.36, "cell's_moment_muB": 4.04, "change_in_the_work_function_eV": -0.38, "adatom's_rough_share_of_the_motion_along_the_path": 0.98, "atoms_around_the_adatom_A": "Fe 0.00 0.00 0.00; Rh 0.00 1.68 -1.51; Rh 0.00 -1.16 -1.93; Rh 2.66 -1.06 -1.90; Rh -2.67 -1.06 -1.90; Rh 2.67 1.58 -1.52; Rh -2.67 1.58 -1.52; Rh 1.34 0.51 -3.51; Rh -1.34 0.51 -3.51"}, "site at the brink": {"energy_over_the_terrace_site_eV": 0.131, "nearest_neighbours_A": "2 Rh at 2.41, 2 Rh at 2.44", "distance_beyond_the_edge's_row_A": -1.3, "height_over_the_edge's_row_A": 1.56, "most_displaced_atom_of_the_slab": "Rh, by 0.05 Å", "adatom's_Bader_charge_e": 0.47, "adatom's_Hirshfeld_moment_muB": 3.29, "cell's_moment_muB": 3.82, "change_in_the_work_function_eV": -0.28, "atoms_around_the_adatom_A": "Fe 0.00 0.00 0.00; Rh 1.36 -1.10 -1.66; Rh -1.36 -1.10 -1.66; Rh -1.35 1.54 -1.32; Rh 1.35 1.54 -1.32; Rh 0.00 0.50 -3.30"}, "saddle of the descent by a hop": {"energy_over_the_terrace_site_eV": 1.438, "nearest_neighbours_A": "2 Rh at 2.26", "distance_beyond_the_edge's_row_A": 0.75, "height_over_the_edge's_row_A": 1.66, "most_displaced_atom_of_the_slab": "Rh, by 0.08 Å", "adatom's_Bader_charge_e": 0.44, "adatom's_Hirshfeld_moment_muB": 3.44, "cell's_moment_muB": 3.73, "change_in_the_work_function_eV": -0.45, "adatom's_rough_share_of_the_motion_along_the_path": 0.98, "atoms_around_the_adatom_A": "Fe 0.00 0.00 0.00; Rh -1.40 -0.46 -1.72; Rh 1.40 -0.46 -1.72; Rh 0.00 1.18 -3.19; Rh 1.34 -3.08 -2.11; Rh -1.34 -3.08 -2.11; Rh 0.00 -1.51 -3.71"}, "saddle of the descent by exchange": {"energy_over_the_terrace_site_eV": 1.203, "nearest_neighbours_A": "1 Rh at 2.24, 1 Rh at 2.27, 1 Rh at 2.34, 1 Rh at 2.60, 1 Rh at 2.67", "distance_beyond_the_edge's_row_A": -0.91, "height_over_the_edge's_row_A": 0.9, "most_displaced_atom_of_the_slab": "Rh, by 1.05 Å, with its neighbours 1 Fe at 2.24, 1 Rh at 2.49, 1 Rh at 2.57, 1 Rh at 2.63 Å", "adatom's_Bader_charge_e": 0.46, "adatom's_Hirshfeld_moment_muB": 2.88, "cell's_moment_muB": 3.25, "change_in_the_work_function_eV": -0.12, "adatom's_rough_share_of_the_motion_along_the_path": 0.48, "atoms_around_the_adatom_A": "Fe 0.00 0.00 0.00; Rh -1.05 1.95 -0.27; Rh -0.97 -1.74 -1.08; Rh 1.93 1.12 -0.71; Rh 1.79 -1.57 -1.05; Rh 0.44 0.03 -2.64; Rh -2.19 0.02 -2.67; Rh 0.47 2.69 -2.21; Rh -3.49 1.09 -0.73; Rh -3.56 -1.56 -1.11; Rh 0.46 -2.63 -3.09; Rh 3.14 0.02 -2.71"}, "site at the step's foot": {"energy_over_the_terrace_site_eV": -0.372, "nearest_neighbours_A": "2 Rh at 2.42, 1 Rh at 2.47, 1 Rh at 2.48, 1 Rh at 2.66", "distance_beyond_the_edge's_row_A": 2.69, "height_over_the_edge's_row_A": -0.19, "most_displaced_atom_of_the_slab": "Rh, by 0.05 Å", "adatom's_Bader_charge_e": 0.52, "adatom's_Hirshfeld_moment_muB": 3.24, "cell's_moment_muB": 3.63, "change_in_the_work_function_eV": -0.14, "atoms_around_the_adatom_A": "Fe 0.00 0.00 0.00; Rh -1.37 -1.04 -1.70; Rh 1.38 -1.04 -1.70; Rh -1.34 1.59 -1.34; Rh 1.35 1.59 -1.34; Rh 0.00 -2.65 -0.21; Rh 0.00 0.56 -3.39; Rh -2.68 -2.69 -0.21; Rh 2.69 -2.69 -0.21"}, "saddle along the step's foot": {"energy_over_the_terrace_site_eV": 0.358, "nearest_neighbours_A": "1 Rh at 2.29, 1 Rh at 2.56, 2 Rh at 2.62", "distance_beyond_the_edge's_row_A": 2.32, "height_over_the_edge's_row_A": 0.2, "most_displaced_atom_of_the_slab": "Rh, by 0.17 Å", "adatom's_Bader_charge_e": 0.52, "adatom's_Hirshfeld_moment_muB": 3.39, "cell's_moment_muB": 4.1, "change_in_the_work_function_eV": -0.18, "adatom's_rough_share_of_the_motion_along_the_path": 0.97, "atoms_around_the_adatom_A": "Fe 0.00 0.00 0.00; Rh 0.00 -0.65 -2.19; Rh 0.00 1.97 -1.64; Rh 1.33 -2.20 -0.52; Rh -1.33 -2.20 -0.52; Rh 2.68 -0.59 -2.02; Rh -2.69 -0.59 -2.02; Rh 2.67 2.01 -1.70; Rh -2.67 2.01 -1.70; Rh 1.34 0.99 -3.73; Rh -1.35 0.99 -3.73; Rh 0.00 -3.28 -2.51"}}, "clean_surface": {"work_function_eV": {"PBEsol": 5.1, "r²SCAN+rVV10": 5.05, "RPBE": 4.79}, "largest_Hirshfeld_moment_of_an_atom_muB": {"PBEsol": 0.0, "r²SCAN+rVV10": 0.63, "RPBE": 0.0}}, "free_atom": {"moment_muB": {"PBEsol": 4.0, "r²SCAN+rVV10": 4.0, "RPBE": 4.0}}, "notes_on_the_results": {"doubts": ["For the terrace site, saddle on the terrace, site at the brink, saddle of the descent by a hop, site at the step's foot, saddle along the step's foot and clean slab, the program warned in r²SCAN+rVV10 that it couldn't confirm the electronic state as the lowest.", "The clean slab is magnetic in r²SCAN+rVV10 (up to 0.63 μB on an atom), but not in PBEsol and RPBE. That magnetism may be an error of the functional, which its values then carry."]}, "run_times": ["r²SCAN+rVV10 relaxation of a bulk metal in the DFT code (1 atoms): 9 s on 8 vCPUs (AMD EPYC).", "r²SCAN+rVV10 relaxation of a clean slab (80 atoms): 2,379 s on 16 vCPUs (AMD EPYC).", "PBEsol relaxation of a bulk metal in the DFT code (1 atoms): 8 s on 8 vCPUs (AMD EPYC).", "PBEsol relaxation of a clean slab, 2 runs (80 atoms): 96 to 329 s each on 16 vCPUs (AMD EPYC).", "search for sites and paths on the learned potential PET-OMat-S v1.0.0 (81 atoms): 147 s on 8 vCPUs (AMD EPYC).", "PBEsol single points that steer the search in the DFT code, 7 runs (81 atoms): 12 to 19 s each on one H100.", "search for sites and paths on the learned potential PET-OMat-S v1.0.0, corrected to the DFT points so far, 3 runs (81 atoms): 108 to 240 s each on 8 vCPUs (AMD EPYC, Intel Xeon).", "PBEsol points that settle a minimum, and its search for lower states, in the DFT code, 3 runs (81 atoms): 28 to 38 s each on one H100.", "PBEsol points that settle a saddle, and its search for lower states, in the DFT code, 4 runs (81 atoms): 35 to 82 s each on one H100.", "PBEsol single point of a clean slab, with the search for lower states, in the DFT code (80 atoms): 294 s on 16 vCPUs (AMD EPYC).", "PBEsol states of a free atom in the DFT code (1 atoms): 20 s on 8 vCPUs (AMD EPYC).", "PBEsol single points for the adatom's vibrations in the DFT code, 6 runs (81 atoms): 29 to 33 s each on one H100.", "r²SCAN+rVV10 single point of a clean slab, with the search for lower states, in the DFT code (80 atoms): 6,052 s on 16 vCPUs (Intel Xeon).", "r²SCAN+rVV10 states of a free atom in the DFT code (1 atoms): 74 s on 8 vCPUs (AMD EPYC).", "r²SCAN+rVV10 points that settle a minimum, and its search for lower states, in the DFT code, 3 runs (81 atoms): 90 to 195 s each on one H100.", "r²SCAN+rVV10 points that settle a saddle, and its search for lower states, in the DFT code, 4 runs (81 atoms): 94 to 153 s each on one H100.", "RPBE relaxation of a bulk metal in the DFT code (1 atoms): 8 s on 8 vCPUs (AMD EPYC).", "RPBE relaxation of a clean slab, 2 runs (80 atoms): 199 to 441 s each on 16 vCPUs (AMD EPYC).", "RPBE single point of a clean slab, with the search for lower states, in the DFT code (80 atoms): 369 s on 16 vCPUs (AMD EPYC).", "RPBE states of a free atom in the DFT code (1 atoms): 76 s on 8 vCPUs (AMD EPYC).", "RPBE points that settle a minimum, and its search for lower states, in the DFT code, 3 runs (81 atoms): 33 to 41 s each on one H100.", "RPBE points that settle a saddle, and its search for lower states, in the DFT code, 4 runs (81 atoms): 37 to 120 s each on one H100."]}